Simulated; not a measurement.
{"formula": "CaLaN", "space_group": "P4/nmm", "property": "plasma frequency and Fermi velocity", "method": {"name": "r²SCAN+rVV10", "program": "The DFT code and BoltzTraP2 26.3.1", "known_error": "In our tests on 28 metals, its plasma frequencies missed the measured ones by 13% in the median and were mostly too high, most of all in the magnets Fe and FeSn, at 1.7 and 2.6 times the measured."}, "notes": ["BoltzTraP2 interpolated the bands from 355 irreducible k-points. The sums over the Fermi surface are at 300 K, without spin–orbit coupling. The plasma frequency is Drude's, unscreened. All electrons are taken to have one mean free path λ, which isn't calculated. Correlations that make electrons heavier are left out.", "These are the figures of the magnetic order that is given, and can change much with that order."], "caution": "The crystal's structure or ground state is in some doubt; see the notes after the results.", "structure": {"origin_choice": 2, "cell": {"a": 3.788, "c": 10.3}, "sites": [["Ca", "2c", 0.25, 0.25, 0.1377], ["La", "2c", 0.25, 0.25, 0.6171], ["N", "2c", 0.25, 0.25, 0.376]], "relaxed_in": "r²SCAN+rVV10", "starting_structure": "a calculated one from the Alexandria database"}, "values": {"plasma_frequency_eV": 3.02, "rms_fermi_velocity_1e5_m_per_s": 4.49, "resistivity_times_mean_free_path_1e-16_ohm_m2": 25.9, "lowest_plasma_frequency_eV": 1.42, "highest_plasma_frequency_eV": 3.56, "resistivity_times_mean_free_path_along_best_axis_1e-16_ohm_m2": 18.7, "resistivity_times_mean_free_path_along_worst_axis_1e-16_ohm_m2": 111, "spin_polarisation_of_current_percent": -32}, "ground_state": {"method": "r²SCAN+rVV10", "program": "dft", "energy_above_hull_meV_per_atom": 57, "magnetic_order": "ferromagnetic", "kind_of_order_is_decided_in_this_method": false}, "notes_on_the_results": {"notes": ["The plasma frequency is 3.56 eV in the ab plane and 1.42 along c, with a root mean square of 3.02.", "The resistivity times λ is 18.7 × 10⁻¹⁶ Ω m² in the ab plane and 111 along c, with a harmonic mean of 25.9.", "The mean plasma frequency is 1.76 eV for the majority spin and 2.45 eV for the minority spin, which add in squares. In these sums the two spins have 0.18 and 0.25 states per eV and atom, with root-mean-square velocities of 4.06 and 4.77 × 10⁵ m/s. With one relaxation time, the current's spin polarisation is 32%, in favour of the minority spin.", "The remaining notes are on the crystal's structure and ground state.", "The magnetic order is undecided, since no order with opposed spins was tried. DFT often gives a metal weak moments that the real one lacks, so this one's may not be real."]}, "run_times": {"this_property": ["r²SCAN+rVV10 single point with band energies, 5 runs (6 atoms, 588 k-points, spin-polarised): from 11 s (bands at 60 k-points) to 19 s (bands at 320 k-points) on 16 vCPUs (AMD EPYC), summing to 77 s.", "BoltzTraP2, band interpolation and Boltzmann transport, 3 runs (6 atoms, 8 bands): from 5 s (60 irreducible k-points) to 6 s (140 irreducible k-points) on 4 vCPUs (Intel Xeon), summing to 16 s.", "Together these used 22 vCPU-minutes."]}}